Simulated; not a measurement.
{"material": "amorphous AlBN₂ on InGaAs₂", "family": "amorphous insulators on silicon, germanium and other cubic channels", "design": {"channel": "InGaAs2", "host": "B", "guest": "Al", "share": 0.5, "nitrogen": 1}, "what": "one periodic stack of amorphous AlBN₂ and InGaAs₂(001), with two interfaces", "formula": "Al53Ga24In24As40B53N114", "method": "A stack is periodic, with two abrupt interfaces on InGaAs₂(001), and has no native oxide, interlayer, hydrogen or fixed charge. Both of the channel's faces end in Ga and In. The insulator has just enough extra anions to take the electrons of the faces' cut bonds. The channel is an unstrained, ordered cell of eight atoms, and not a random alloy. The insulator was melted and quenched between the faces by the learned potential PET-MAD, with every mass set to 25 u, under restraints that keep the channel whole, its back bonds free of anions, the anions apart and the film unpolarised. Then r²SCAN relaxed it for up to about eight steps at one k-point, with the channel's inner planes held, and lined up the two sides by the potentials at their atoms. The insulator's edges are medians over 6 cells of the glass alone, which PET-MAD quenched and r²SCAN relaxed. They are from PBE0 with 1/ε∞ of exact exchange, in one snapshot of PET-MAD's zero-point and 300 K vibrations. The channel's edges are HSE06's at r²SCAN's lattice, with the valence edge raised as spin–orbit coupling raises r²SCAN's. The code is our DFT code, but for the channel's lattice and spin–orbit shift and the glass's ε∞, which are VASP's.", "check_against_measurements": {"summary": "This method failed its check, against internal photoemission from one group on 12 channels and photoemission from seven groups on silicon. Between channels, a change in the insulator's conduction edge over the channel's valence edge was 0.68 eV off (root mean square), where 0.5 was allowed and predicting no change gives 0.70. A change of insulator was 0.69 eV off for electrons, against 0.64, and 0.87 for holes, against 0.92. Without silica, both were about twice as far off as predicting no change. Against internal photoemission, the conduction edges of insulators other than silica lay 0.5 eV too low on silicon, on average, and 0.5 eV too high on germanium. Barriers for holes were 0.7 eV too high on average, and Al₂O₃'s and HfO₂'s on silicon 0.9 to 2.3 eV too high. Nine of the alloy channels weren't compared, SiGe among them. The channel's gap, which the barrier for electrons subtracts, is unchecked, as are the density, the permittivity and the bonds.", "properties": {}}, "caveats": ["The potential feels no long-range field, and it sets where the ions near the interface end up, and so the interface's dipole. Melting eight pairs again in r²SCAN moved their mean barriers by up to 0.7 eV, and the standard errors leave that out.", "A stack has a gap if r²SCAN gives it over 0.3 eV at its one k-point. The others are averaged in, and the mean is unsound if they are the majority.", "By our own rule, a cell is partly crystallised if its cations' strongest Bragg peak is over half a perfect crystal's. Glassy ones have 0.15 to 0.4 of it, and some lie between.", "The hybrid's gaps of these glasses can miss those of real films by about 2 eV either way. Silica's is 9.9 eV against a measured 8.9 (Afanas'ev and Stesmans, 2000)."], "this_stack": {"electron_barrier_ev": 3.688, "hole_barrier_ev": 0.444, "r2scan_gap_at_one_k_point_ev": 0.374}, "mean_of_all_stacks": {"electron_barrier_ev": null, "hole_barrier_ev": null, "percent_with_a_gap": 40.0}, "partly_crystallised": false, "strongest_bragg_peak_of_the_cations": 0.139, "mean_atom_of_the_channel_faces": {"bonds_to_insulator_anions": 1.812, "bonds_to_insulator_cations": 0.312, "bonds_along_the_face": 0.0, "share_with_under_four_bonds": 0.25}, "largest_force_left_ev_angstrom": 0.035, "quench_ps": 13.8, "structure_from_learned_potential": {"lattice_angstrom": [[11.782, 0.0, 0.0], [0.0, 11.782, 0.0], [0.0, 0.0, 34.944]], "sites_fractional": [["Ga", 0.023, 0.9856, 0.4148], ["In", 0.2357, 0.2099, 0.4236], ["Ga", 0.011, 0.4949, 0.4135], ["In", 0.2554, 0.7564, 0.4299], ["Ga", 0.5415, 0.0212, 0.4246], ["In", 0.771, 0.239, 0.4358], ["Ga", 0.5026, 0.4874, 0.4105], ["In", 0.8082, 0.7949, 0.4109], ["As", 0.124, 0.3588, 0.3779], ["As", 0.3988, 0.1222, 0.3827], ["As", 0.1358, 0.8622, 0.3751], ["As", 0.3865, 0.6331, 0.3807], ["As", 0.6337, 0.357, 0.3811], ["As", 0.8949, 0.127, 0.3827], ["As", 0.6273, 0.8791, 0.3801], ["As", 0.8918, 0.6207, 0.3765], ["Ga", 0.9987, 0.2481, 0.3362], ["In", 0.2589, 0.0048, 0.3368], ["Ga", 0.0077, 0.7521, 0.3346], ["In", 0.253, 0.5025, 0.3375], ["Ga", 0.5046, 0.252, 0.3376], ["In", 0.7579, 0.01, 0.3373], ["Ga", 0.5022, 0.7515, 0.337], ["In", 0.7454, 0.4937, 0.3364], ["As", 0.1151, 0.125, 0.295], ["As", 0.385, 0.375, 0.295], ["As", 0.1151, 0.625, 0.295], ["As", 0.385, 0.875, 0.295], ["As", 0.6151, 0.125, 0.295], ["As", 0.885, 0.375, 0.295], ["As", 0.6151, 0.625, 0.295], ["As", 0.885, 0.875, 0.295], ["Ga", 0.0, 0.0, 0.2529], ["In", 0.25, 0.25, 0.2529], ["Ga", 0.0, 0.5, 0.2529], ["In", 0.25, 0.75, 0.2529], ["Ga", 0.5, 0.0, 0.2529], ["In", 0.75, 0.25, 0.2529], ["Ga", 0.5, 0.5, 0.2529], ["In", 0.75, 0.75, 0.2529], ["As", 0.1151, 0.375, 0.2107], ["As", 0.385, 0.125, 0.2107], ["As", 0.1151, 0.875, 0.2107], ["As", 0.385, 0.625, 0.2107], ["As", 0.6151, 0.375, 0.2107], ["As", 0.885, 0.125, 0.2107], ["As", 0.6151, 0.875, 0.2107], ["As", 0.885, 0.625, 0.2107], ["Ga", 0.0, 0.25, 0.1686], ["In", 0.25, 0.0, 0.1686], ["Ga", 0.0, 0.75, 0.1686], ["In", 0.25, 0.5, 0.1686], ["Ga", 0.5, 0.25, 0.1686], ["In", 0.75, 0.0, 0.1686], ["Ga", 0.5, 0.75, 0.1686], ["In", 0.75, 0.5, 0.1686], ["As", 0.1151, 0.125, 0.1264], ["As", 0.385, 0.375, 0.1264], ["As", 0.1151, 0.625, 0.1264], ["As", 0.385, 0.875, 0.1264], ["As", 0.6151, 0.125, 0.1264], ["As", 0.885, 0.375, 0.1264], ["As", 0.6151, 0.625, 0.1264], ["As", 0.885, 0.875, 0.1264], ["Ga", 0.9918, 0.0133, 0.084], ["In", 0.245, 0.258, 0.0818], ["Ga", 0.9983, 0.4984, 0.0836], ["In", 0.246, 0.7586, 0.0848], ["Ga", 0.4981, 0.004, 0.0841], ["In", 0.7537, 0.2468, 0.0841], ["Ga", 0.4877, 0.5121, 0.0868], ["In", 0.7501, 0.7534, 0.0849], ["As", 0.1148, 0.3903, 0.0368], ["As", 0.3787, 0.1281, 0.0356], ["As", 0.1179, 0.8983, 0.0439], ["As", 0.3846, 0.6444, 0.0413], ["As", 0.6114, 0.3887, 0.0499], ["As", 0.8938, 0.1461, 0.0363], ["As", 0.6297, 0.8956, 0.0435], ["As", 0.8905, 0.6312, 0.0423], ["Ga", 0.0168, 0.2726, 0.9849], ["In", 0.1891, 0.0601, 0.9973], ["Ga", 0.0097, 0.767, 0.0041], ["In", 0.227, 0.5524, 0.9995], ["Ga", 0.4935, 0.2791, 0.0077], ["In", 0.7829, 0.9968, 0.9969], ["Ga", 0.521, 0.7677, 0.0036], ["In", 0.7184, 0.5381, 0.0087], ["N", 0.577, 0.1328, 0.6464], ["Al", 0.5674, 0.5891, 0.728], ["Al", 0.0485, 0.2129, 0.6495], ["N", 0.3147, 0.2795, 0.8133], ["N", 0.5059, 0.4905, 0.9011], ["B", 0.1958, 0.8866, 0.5814], ["Al", 0.6089, 0.5503, 0.9353], ["N", 0.92, 0.7478, 0.5896], ["N", 0.3237, 0.216, 0.5497], ["Al", 0.4023, 0.3931, 0.9243], ["N", 0.6645, 0.691, 0.6502], ["N", 0.2313, 0.9386, 0.6134], ["B", 0.7879, 0.4341, 0.4955], ["N", 0.8385, 0.5025, 0.5278], ["Al", 0.1032, 0.6182, 0.8724], ["Al", 0.6998, 0.9563, 0.5616], ["B", 0.6172, 0.9909, 0.4901], ["N", 0.7135, 0.1617, 0.7209], ["B", 0.9649, 0.5107, 0.5395], ["N", 0.5084, 0.9447, 0.4716], ["N", 0.3236, 0.5701, 0.5908], ["B", 0.3047, 0.0491, 0.6882], ["B", 0.4954, 0.0712, 0.5431], ["Al", 0.5928, 0.5207, 0.5297], ["N", 0.9773, 0.8055, 0.7889], ["N", 0.1903, 0.5148, 0.6772], ["N", 0.8884, 0.527, 0.7808], ["B", 0.6409, 0.912, 0.6416], ["N", 0.0601, 0.2959, 0.8877], ["N", 0.9869, 0.3522, 0.6312], ["B", 0.603, 0.7333, 0.9438], ["B", 0.2514, 0.9743, 0.8749], ["Al", 0.7163, 0.5086, 0.795], ["Al", 0.2519, 0.3678, 0.7713], ["N", 0.0975, 0.6755, 0.7472], ["N", 0.4927, 0.1237, 0.5805], ["N", 0.371, 0.9486, 0.6811], ["B", 0.2757, 0.4905, 0.7063], ["Al", 0.8943, 0.3499, 0.7845], ["N", 0.2876, 0.9176, 0.4747], ["N", 0.043, 0.4872, 0.4649], ["N", 0.697, 0.4361, 0.9572], ["N", 0.9165, 0.5153, 0.6965], ["Al", 0.8566, 0.9261, 0.4928], ["Al", 0.9504, 0.612, 0.7383], ["B", 0.8936, 0.048, 0.549], ["B", 0.0382, 0.2979, 0.8475], ["N", 0.1544, 0.3996, 0.5893], ["N", 0.3943, 0.0317, 0.5242], ["N", 0.0911, 0.4968, 0.9075], ["Al", 0.8077, 0.3677, 0.9297], ["Al", 0.0455, 0.4408, 0.673], ["Al", 0.555, 0.6114, 0.8666], ["N", 0.668, 0.427, 0.4949], ["Al", 0.5978, 0.6867, 0.6023], ["N", 0.1349, 0.8904, 0.7475], ["Al", 0.4364, 0.4586, 0.5854], ["N", 0.31, 0.5995, 0.7273], ["B", 0.2042, 0.9541, 0.7685], ["Al", 0.8362, 0.0098, 0.8986], ["N", 0.3161, 0.3808, 0.7213], ["N", 0.3419, 0.2875, 0.8911], ["Al", 0.4181, 0.5728, 0.4949], ["N", 0.9593, 0.4193, 0.566], ["N", 0.5402, 0.8345, 0.9516], ["B", 0.1633, 0.3154, 0.4853], ["Al", 0.5155, 0.2772, 0.6442], ["B", 0.8128, 0.754, 0.5792], ["N", 0.4919, 0.3037, 0.8399], ["N", 0.6528, 0.1023, 0.4584], ["Al", 0.0666, 0.9532, 0.7004], ["N", 0.1855, 0.7309, 0.9026], ["B", 0.1887, 0.0467, 0.6341], ["N", 0.9508, 0.3661, 0.9448], ["N", 0.0873, 0.2946, 0.6937], ["Al", 0.167, 0.5537, 0.5862], ["Al", 0.6571, 0.1495, 0.9048], ["N", 0.1014, 0.1596, 0.9601], ["N", 0.8335, 0.7262, 0.7166], ["N", 0.156, 0.2451, 0.7568], ["Al", 0.5926, 0.3932, 0.8663], ["B", 0.4461, 0.2726, 0.8028], ["N", 0.3984, 0.3052, 0.6076], ["Al", 0.8728, 0.1436, 0.7128], ["B", 0.8723, 0.8433, 0.9425], ["B", 0.9738, 0.0985, 0.8435], ["Al", 0.6533, 0.2227, 0.7698], ["N", 0.1978, 0.5119, 0.7782], ["N", 0.1227, 0.0636, 0.4495], ["Al", 0.6406, 0.0574, 0.6892], ["N", 0.5289, 0.2643, 0.4878], ["N", 0.2371, 0.0632, 0.8977], ["B", 0.5942, 0.1637, 0.4904], ["B", 0.9811, 0.3823, 0.4749], ["B", 0.4009, 0.9611, 0.4893], ["N", 0.7327, 0.0791, 0.8659], ["N", 0.4802, 0.46, 0.4603], ["N", 0.6584, 0.5127, 0.8433], ["N", 0.753, 0.3307, 0.6777], ["N", 0.1616, 0.1545, 0.6174], ["N", 0.2693, 0.0185, 0.792], ["Al", 0.8706, 0.0093, 0.635], ["B", 0.1976, 0.6286, 0.6583], ["B", 0.6545, 0.4492, 0.6046], ["N", 0.2697, 0.3127, 0.4749], ["B", 0.3746, 0.2979, 0.8519], ["Al", 0.772, 0.6156, 0.6817], ["N", 0.8598, 0.3704, 0.4684], ["Al", 0.3495, 0.8404, 0.6421], ["N", 0.2381, 0.6159, 0.8434], ["N", 0.4704, 0.9302, 0.815], ["Al", 0.2288, 0.2496, 0.7071], ["N", 0.5138, 0.067, 0.897], ["B", 0.484, 0.9299, 0.6934], ["N", 0.7385, 0.3588, 0.7729], ["N", 0.9717, 0.0678, 0.8836], ["N", 0.1929, 0.0796, 0.5127], ["Al", 0.015, 0.7616, 0.6307], ["Al", 0.5892, 0.0203, 0.8466], ["N", 0.983, 0.3925, 0.8259], ["N", 0.4363, 0.4518, 0.5323], ["N", 0.2869, 0.8954, 0.8501], ["B", 0.0543, 0.2687, 0.7332], ["Al", 0.646, 0.7631, 0.5177], ["B", 0.7675, 0.0809, 0.8257], ["N", 0.4604, 0.733, 0.8534], ["N", 0.7152, 0.0452, 0.9411], ["Al", 0.805, 0.4151, 0.7204], ["N", 0.9257, 0.8854, 0.4454], ["N", 0.987, 0.6238, 0.8363], ["N", 0.2857, 0.7119, 0.6672], ["Al", 0.838, 0.3048, 0.6351], ["N", 0.924, 0.0627, 0.5125], ["Al", 0.237, 0.2735, 0.5936], ["Al", 0.0164, 0.7431, 0.547], ["B", 0.2966, 0.1062, 0.531], ["B", 0.2032, 0.0127, 0.4779], ["N", 0.1593, 0.8225, 0.5521], ["B", 0.5174, 0.8283, 0.8382], ["N", 0.5084, 0.3115, 0.9563], ["N", 0.5464, 0.6579, 0.5086], ["N", 0.7443, 0.9486, 0.6624], ["N", 0.7634, 0.3964, 0.5952], ["Al", 0.1912, 0.1689, 0.8017], ["N", 0.6401, 0.857, 0.8466], ["B", 0.6185, 0.3466, 0.9429], ["Al", 0.74, 0.7332, 0.7586], ["N", 0.7044, 0.7682, 0.5679], ["Al", 0.3734, 0.141, 0.8996], ["N", 0.649, 0.6807, 0.9083], ["N", 0.7315, 0.8781, 0.7788], ["N", 0.8831, 0.0595, 0.815], ["B", 0.2196, 0.5628, 0.8114], ["Al", 0.1253, 0.6004, 0.4887], ["N", 0.589, 0.4157, 0.6371], ["N", 0.3477, 0.1584, 0.6989], ["N", 0.8379, 0.8533, 0.9068], ["N", 0.8156, 0.7552, 0.8315], ["B", 0.567, 0.7396, 0.6715], ["B", 0.0728, 0.786, 0.7629], ["N", 0.5952, 0.5363, 0.5819], ["Al", 0.0901, 0.1478, 0.9061], ["B", 0.19, 0.4829, 0.9259], ["B", 0.0305, 0.3848, 0.9127], ["N", 0.6403, 0.6267, 0.7704], ["N", 0.9752, 0.8843, 0.6597], ["B", 0.6383, 0.4109, 0.6758], ["N", 0.0518, 0.289, 0.4897], ["N", 0.9315, 0.8, 0.5085], ["B", 0.838, 0.4333, 0.5652], ["N", 0.4975, 0.2436, 0.7691], ["B", 0.4137, 0.214, 0.5799], ["N", 0.6109, 0.9626, 0.6041], ["B", 0.5619, 0.0742, 0.6116], ["B", 0.3612, 0.6733, 0.6971], ["B", 0.0358, 0.3866, 0.5954], ["Al", 0.8511, 0.8723, 0.6949], ["N", 0.9197, 0.9907, 0.7262], ["B", 0.6759, 0.2575, 0.698], ["N", 0.6016, 0.6502, 0.9765], ["Al", 0.8924, 0.9462, 0.7775], ["B", 0.1572, 0.7178, 0.9392], ["N", 0.5495, 0.9796, 0.7234], ["N", 0.1001, 0.7511, 0.4693], ["N", 0.5645, 0.3113, 0.696], ["B", 0.3475, 0.9494, 0.8172], ["N", 0.8433, 0.0148, 0.581], ["N", 0.4464, 0.7541, 0.604], ["B", 0.7316, 0.8339, 0.8176], ["B", 0.2021, 0.6072, 0.748], ["B", 0.9588, 0.5166, 0.8173], ["N", 0.6612, 0.0899, 0.8019], ["B", 0.9908, 0.8047, 0.4731], ["N", 0.9029, 0.1492, 0.6565], ["N", 0.5497, 0.8584, 0.6652], ["N", 0.1263, 0.6938, 0.9752], ["N", 0.1772, 0.0398, 0.677], ["N", 0.8977, 0.8555, 0.9791], ["N", 0.063, 0.5913, 0.5392], ["Al", 0.4388, 0.2661, 0.7222], ["Al", 0.3911, 0.3194, 0.509], ["Al", 0.7439, 0.7652, 0.8784], ["N", 0.0616, 0.1814, 0.83], ["N", 0.6762, 0.3019, 0.9069], ["N", 0.1138, 0.6473, 0.6274], ["N", 0.4845, 0.6807, 0.6968], ["Al", 0.2232, 0.7951, 0.5042], ["Al", 0.5975, 0.9724, 0.7713], ["N", 0.7035, 0.9054, 0.5048], ["B", 0.5652, 0.3812, 0.4781], ["N", 0.9352, 0.2666, 0.7421], ["B", 0.9309, 0.7271, 0.8183], ["N", 0.2822, 0.4702, 0.947], ["Al", 0.0547, 0.1313, 0.4948], ["N", 0.2822, 0.6512, 0.4874], ["Al", 0.5803, 0.9669, 0.9326], ["N", 0.6022, 0.0754, 0.5227], ["B", 0.3796, 0.6657, 0.5966], ["N", 0.674, 0.5058, 0.7024], ["Al", 0.3066, 0.7409, 0.8646]]}, "structure_after_r2scan": {"lattice_angstrom": [[11.782, 0.0, 0.0], [0.0, 11.782, 0.0], [0.0, 0.0, 34.944]], "sites_fractional": [["Ga", 0.0124, 0.9732, 0.4165], ["In", 0.2233, 0.2032, 0.4242], ["Ga", 0.9641, 0.4731, 0.4202], ["In", 0.2467, 0.7473, 0.4313], ["Ga", 0.5442, 0.0139, 0.4263], ["In", 0.7591, 0.2392, 0.4303], ["Ga", 0.496, 0.4837, 0.409], ["In", 0.793, 0.7858, 0.4127], ["As", 0.1056, 0.3557, 0.3811], ["As", 0.3934, 0.118, 0.3845], ["As", 0.1298, 0.856, 0.3758], ["As", 0.38, 0.6308, 0.3806], ["As", 0.6282, 0.3574, 0.3782], ["As", 0.8927, 0.1202, 0.3824], ["As", 0.6195, 0.8744, 0.3794], ["As", 0.8858, 0.6181, 0.3778], ["Ga", 0.9964, 0.2432, 0.3366], ["In", 0.2553, 0.0017, 0.3385], ["Ga", 0.0041, 0.748, 0.3354], ["In", 0.2434, 0.4938, 0.34], ["Ga", 0.4981, 0.2466, 0.3381], ["In", 0.7543, 0.0055, 0.338], ["Ga", 0.4979, 0.7478, 0.3371], ["In", 0.745, 0.495, 0.3363], ["As", 0.1151, 0.125, 0.295], ["As", 0.385, 0.375, 0.295], ["As", 0.1151, 0.625, 0.295], ["As", 0.385, 0.875, 0.295], ["As", 0.6151, 0.125, 0.295], ["As", 0.885, 0.375, 0.295], ["As", 0.6151, 0.625, 0.295], ["As", 0.885, 0.875, 0.295], ["Ga", 0.0, 0.0, 0.2529], ["In", 0.25, 0.25, 0.2529], ["Ga", 0.0, 0.5, 0.2529], ["In", 0.25, 0.75, 0.2529], ["Ga", 0.5, 0.0, 0.2529], ["In", 0.75, 0.25, 0.2529], ["Ga", 0.5, 0.5, 0.2529], ["In", 0.75, 0.75, 0.2529], ["As", 0.1151, 0.375, 0.2107], ["As", 0.385, 0.125, 0.2107], ["As", 0.1151, 0.875, 0.2107], ["As", 0.385, 0.625, 0.2107], ["As", 0.6151, 0.375, 0.2107], ["As", 0.885, 0.125, 0.2107], ["As", 0.6151, 0.875, 0.2107], ["As", 0.885, 0.625, 0.2107], ["Ga", 0.0, 0.25, 0.1686], ["In", 0.25, 0.0, 0.1686], ["Ga", 0.0, 0.75, 0.1686], ["In", 0.25, 0.5, 0.1686], ["Ga", 0.5, 0.25, 0.1686], ["In", 0.75, 0.0, 0.1686], ["Ga", 0.5, 0.75, 0.1686], ["In", 0.75, 0.5, 0.1686], ["As", 0.1151, 0.125, 0.1264], ["As", 0.385, 0.375, 0.1264], ["As", 0.1151, 0.625, 0.1264], ["As", 0.385, 0.875, 0.1264], ["As", 0.6151, 0.125, 0.1264], ["As", 0.885, 0.375, 0.1264], ["As", 0.6151, 0.625, 0.1264], ["As", 0.885, 0.875, 0.1264], ["Ga", 0.993, 0.0109, 0.0835], ["In", 0.2439, 0.2576, 0.0819], ["Ga", 0.9993, 0.4962, 0.0837], ["In", 0.2473, 0.7564, 0.0845], ["Ga", 0.4979, 0.0027, 0.0843], ["In", 0.7548, 0.2451, 0.0842], ["Ga", 0.4882, 0.5105, 0.0866], ["In", 0.7509, 0.7518, 0.0846], ["As", 0.1088, 0.3824, 0.0369], ["As", 0.375, 0.1223, 0.0369], ["As", 0.1166, 0.8919, 0.0437], ["As", 0.381, 0.6367, 0.041], ["As", 0.6106, 0.3839, 0.0505], ["As", 0.8905, 0.1396, 0.036], ["As", 0.6246, 0.8894, 0.0435], ["As", 0.8884, 0.6249, 0.0426], ["Ga", 0.0094, 0.2602, 0.9845], ["In", 0.1878, 0.0516, 0.9965], ["Ga", 0.0069, 0.76, 0.0045], ["In", 0.2223, 0.5416, 0.9994], ["Ga", 0.4914, 0.2721, 0.0091], ["In", 0.7758, 0.9884, 0.9968], ["Ga", 0.5187, 0.7557, 0.0041], ["In", 0.7197, 0.5272, 0.0077], ["N", 0.57, 0.1094, 0.6461], ["Al", 0.5603, 0.5633, 0.7287], ["Al", 0.0427, 0.1906, 0.6501], ["N", 0.3074, 0.2588, 0.8142], ["N", 0.4998, 0.4726, 0.9021], ["B", 0.1871, 0.8657, 0.5822], ["Al", 0.6016, 0.5342, 0.9361], ["N", 0.9154, 0.7167, 0.5917], ["N", 0.3198, 0.1938, 0.5498], ["Al", 0.3955, 0.3755, 0.9246], ["N", 0.6592, 0.6667, 0.6507], ["N", 0.224, 0.9154, 0.6142], ["B", 0.7817, 0.4227, 0.4917], ["N", 0.834, 0.4772, 0.5259], ["Al", 0.0979, 0.5994, 0.872], ["Al", 0.7046, 0.9076, 0.5679], ["B", 0.5979, 0.9568, 0.4961], ["N", 0.7069, 0.1396, 0.7213], ["B", 0.9601, 0.4892, 0.5394], ["N", 0.502, 0.9224, 0.471], ["N", 0.3166, 0.5475, 0.5904], ["B", 0.2979, 0.0253, 0.6891], ["B", 0.4905, 0.0568, 0.5408], ["Al", 0.5861, 0.4935, 0.5288], ["N", 0.9692, 0.7836, 0.7896], ["N", 0.1836, 0.4905, 0.6787], ["N", 0.8809, 0.5061, 0.782], ["B", 0.635, 0.888, 0.6434], ["N", 0.0506, 0.2797, 0.8886], ["N", 0.9817, 0.3301, 0.6312], ["B", 0.5983, 0.7177, 0.944], ["B", 0.2433, 0.9539, 0.8765], ["Al", 0.7103, 0.4874, 0.7956], ["Al", 0.2449, 0.3455, 0.7719], ["N", 0.09, 0.6541, 0.7476], ["N", 0.4924, 0.1023, 0.579], ["N", 0.3639, 0.9249, 0.6818], ["B", 0.2699, 0.4664, 0.7075], ["Al", 0.8868, 0.3299, 0.7851], ["N", 0.2789, 0.9022, 0.4739], ["N", 0.0438, 0.4699, 0.4665], ["N", 0.6933, 0.4218, 0.9576], ["N", 0.9101, 0.4932, 0.6969], ["Al", 0.8452, 0.9094, 0.4949], ["Al", 0.942, 0.59, 0.7389], ["B", 0.8892, 0.0213, 0.5519], ["B", 0.0302, 0.2788, 0.8484], ["N", 0.1487, 0.3755, 0.5884], ["N", 0.3875, 0.0104, 0.524], ["N", 0.0866, 0.4801, 0.9083], ["Al", 0.8011, 0.3527, 0.9289], ["Al", 0.0393, 0.4178, 0.6735], ["Al", 0.5492, 0.5932, 0.8669], ["N", 0.6636, 0.4055, 0.4907], ["Al", 0.5889, 0.6571, 0.6038], ["N", 0.1281, 0.8688, 0.7487], ["Al", 0.4293, 0.4364, 0.5846], ["N", 0.3046, 0.5765, 0.7285], ["B", 0.1961, 0.9331, 0.77], ["Al", 0.8277, 0.9935, 0.8992], ["N", 0.31, 0.3569, 0.7224], ["N", 0.3337, 0.2688, 0.8919], ["Al", 0.4116, 0.5541, 0.4946], ["N", 0.9537, 0.3984, 0.5658], ["N", 0.5365, 0.8195, 0.9524], ["B", 0.1509, 0.2993, 0.4877], ["Al", 0.5118, 0.2555, 0.6443], ["B", 0.8085, 0.7192, 0.5818], ["N", 0.4848, 0.2859, 0.8407], ["N", 0.6518, 0.1105, 0.4516], ["Al", 0.0588, 0.9309, 0.7013], ["N", 0.1802, 0.7121, 0.9028], ["B", 0.1817, 0.024, 0.6348], ["N", 0.9433, 0.3551, 0.9453], ["N", 0.081, 0.2712, 0.6942], ["Al", 0.1604, 0.5308, 0.5866], ["Al", 0.6494, 0.134, 0.9043], ["N", 0.0962, 0.149, 0.9601], ["N", 0.8253, 0.7031, 0.718], ["N", 0.1475, 0.2239, 0.7579], ["Al", 0.5855, 0.3757, 0.8668], ["B", 0.4403, 0.2525, 0.8036], ["N", 0.3956, 0.2828, 0.6072], ["Al", 0.8662, 0.1218, 0.7132], ["B", 0.8628, 0.8291, 0.9443], ["B", 0.9668, 0.0769, 0.8448], ["Al", 0.647, 0.202, 0.77], ["N", 0.189, 0.4898, 0.7787], ["N", 0.1125, 0.0503, 0.4507], ["Al", 0.6332, 0.036, 0.6896], ["N", 0.5163, 0.2495, 0.4847], ["N", 0.2299, 0.0439, 0.8993], ["B", 0.5864, 0.1505, 0.4856], ["B", 0.9795, 0.369, 0.4756], ["B", 0.3926, 0.943, 0.4889], ["N", 0.7257, 0.0629, 0.8663], ["N", 0.474, 0.4475, 0.4577], ["N", 0.6536, 0.4946, 0.8445], ["N", 0.7471, 0.3072, 0.6779], ["N", 0.1558, 0.1318, 0.6176], ["N", 0.2611, 0.9985, 0.7932], ["Al", 0.8669, 0.9844, 0.6372], ["B", 0.1919, 0.6038, 0.6594], ["B", 0.6495, 0.4235, 0.6043], ["N", 0.2572, 0.2959, 0.4766], ["B", 0.3672, 0.2795, 0.8526], ["Al", 0.7647, 0.5919, 0.6829], ["N", 0.8603, 0.3728, 0.4596], ["Al", 0.3418, 0.816, 0.6431], ["N", 0.2323, 0.5965, 0.8433], ["N", 0.464, 0.9121, 0.8163], ["Al", 0.2214, 0.2266, 0.7083], ["N", 0.5074, 0.0507, 0.897], ["B", 0.4764, 0.9074, 0.6945], ["N", 0.7317, 0.3371, 0.774], ["N", 0.964, 0.0489, 0.8851], ["N", 0.185, 0.061, 0.5136], ["Al", 0.0094, 0.7349, 0.6332], ["Al", 0.5826, 0.0026, 0.8464], ["N", 0.9763, 0.3713, 0.8262], ["N", 0.4307, 0.4311, 0.5311], ["N", 0.2799, 0.8773, 0.8511], ["B", 0.0466, 0.2475, 0.7337], ["Al", 0.6469, 0.732, 0.5189], ["B", 0.7618, 0.0609, 0.8263], ["N", 0.4545, 0.7147, 0.8543], ["N", 0.7083, 0.0312, 0.9414], ["Al", 0.8009, 0.3902, 0.7204], ["N", 0.9151, 0.8712, 0.4471], ["N", 0.9793, 0.6034, 0.8374], ["N", 0.2794, 0.6874, 0.6677], ["Al", 0.8326, 0.2813, 0.6352], ["N", 0.916, 0.0419, 0.5152], ["Al", 0.2332, 0.2505, 0.5943], ["Al", 0.0076, 0.7212, 0.5478], ["B", 0.2908, 0.0844, 0.5315], ["B", 0.1941, 0.9978, 0.4783], ["N", 0.1485, 0.8038, 0.5525], ["B", 0.5108, 0.8109, 0.8395], ["N", 0.5037, 0.2976, 0.9576], ["N", 0.5462, 0.632, 0.5072], ["N", 0.7374, 0.926, 0.664], ["N", 0.7578, 0.3701, 0.5941], ["Al", 0.183, 0.1483, 0.8025], ["N", 0.634, 0.8397, 0.8481], ["B", 0.6133, 0.3324, 0.9434], ["Al", 0.7298, 0.7121, 0.7591], ["N", 0.7012, 0.7379, 0.5696], ["Al", 0.3663, 0.1223, 0.9001], ["N", 0.642, 0.6631, 0.9091], ["N", 0.7237, 0.8562, 0.7796], ["N", 0.8774, 0.0363, 0.8162], ["B", 0.2132, 0.5414, 0.8115], ["Al", 0.1226, 0.5841, 0.4897], ["N", 0.5858, 0.3933, 0.6373], ["N", 0.3391, 0.1344, 0.7003], ["N", 0.8272, 0.8368, 0.9087], ["N", 0.8088, 0.7361, 0.8329], ["B", 0.5602, 0.7157, 0.6723], ["B", 0.0652, 0.7638, 0.764], ["N", 0.5886, 0.5089, 0.5811], ["Al", 0.0837, 0.131, 0.9055], ["B", 0.1858, 0.4661, 0.9266], ["B", 0.0247, 0.3696, 0.9132], ["N", 0.6315, 0.6051, 0.7715], ["N", 0.9681, 0.8595, 0.6611], ["B", 0.6342, 0.3869, 0.6763], ["N", 0.0386, 0.2716, 0.4919], ["N", 0.9185, 0.7796, 0.5096], ["B", 0.8321, 0.4076, 0.5642], ["N", 0.4908, 0.2216, 0.77], ["B", 0.4117, 0.1915, 0.5797], ["N", 0.606, 0.9373, 0.6052], ["B", 0.5595, 0.051, 0.611], ["B", 0.3552, 0.6489, 0.6977], ["B", 0.0302, 0.3643, 0.5954], ["Al", 0.8435, 0.8489, 0.6964], ["N", 0.9128, 0.9689, 0.7271], ["B", 0.6699, 0.2342, 0.6981], ["N", 0.5984, 0.636, 0.9776], ["Al", 0.8855, 0.9234, 0.7782], ["B", 0.152, 0.7049, 0.9394], ["N", 0.5409, 0.9606, 0.7241], ["N", 0.0914, 0.7365, 0.4705], ["N", 0.5583, 0.2878, 0.6963], ["B", 0.341, 0.9312, 0.8181], ["N", 0.843, 0.978, 0.5833], ["N", 0.4405, 0.7306, 0.6041], ["B", 0.725, 0.8142, 0.8187], ["B", 0.1948, 0.5858, 0.7481], ["B", 0.9511, 0.4964, 0.8181], ["N", 0.6559, 0.0692, 0.8022], ["B", 0.9805, 0.7868, 0.4747], ["N", 0.8971, 0.1271, 0.657], ["N", 0.5444, 0.8346, 0.6668], ["N", 0.1229, 0.6838, 0.9761], ["N", 0.1696, 0.0159, 0.6774], ["N", 0.8902, 0.8454, 0.9808], ["N", 0.0568, 0.5712, 0.5398], ["Al", 0.4323, 0.2419, 0.7227], ["Al", 0.382, 0.2976, 0.5095], ["Al", 0.7368, 0.7476, 0.8791], ["N", 0.0552, 0.1599, 0.8321], ["N", 0.6691, 0.286, 0.9078], ["N", 0.1082, 0.6211, 0.6284], ["N", 0.4784, 0.6543, 0.697], ["Al", 0.2161, 0.7795, 0.5053], ["Al", 0.592, 0.952, 0.7715], ["N", 0.6899, 0.883, 0.5099], ["B", 0.5559, 0.3634, 0.4748], ["N", 0.9274, 0.2471, 0.7424], ["B", 0.9231, 0.7064, 0.8192], ["N", 0.2767, 0.4533, 0.9485], ["Al", 0.045, 0.1138, 0.4972], ["N", 0.2777, 0.6377, 0.4879], ["Al", 0.5746, 0.9513, 0.9322], ["N", 0.5897, 0.0647, 0.5165], ["B", 0.3723, 0.6431, 0.5971], ["N", 0.6685, 0.4817, 0.7034], ["Al", 0.3006, 0.7218, 0.8645]]}, "definitions": "The barrier for holes is the channel's valence edge less the insulator's, and that for electrons is the insulator's conduction edge less the channel's. By our own rule, the glass's valence edge passes over one filled level for every 20 anions, which in oxides usually puts it 0.2 to 0.7 eV under the highest, and with nitrogen can put it further. Its conduction edge passes over up to as many empty levels that are spread over fewer than ten atoms.", "notes_on_the_results": {"why_null": "Most of this design's stacks have no gap, so charge can cross their interfaces and pin the line-up. The mean barriers are left null, as are those of each stack with no gap."}, "run_times": ["r²SCAN and HSE06 on the channel's crystal in our DFT code (8 atoms): 279 s on 16 vCPUs (AMD EPYC).", "melt, quench and vibrations of the glass with PET-MAD, 6 runs (148 atoms): 2,502 to 3,909 s each on 4 vCPUs (AMD EPYC, Intel Xeon).", "r²SCAN relaxation of the glass in our DFT code, 6 runs (148 atoms): 142 to 265 s each on 16 vCPUs (AMD EPYC, Intel Xeon).", "levels of the glass in our DFT code, once with HSE06 and twice with dielectric-dependent PBE0, 6 runs (148 atoms): 156 to 377 s each on 16 vCPUs (AMD EPYC, Intel Xeon).", "melt and quench of the insulator on the channel with PET-MAD, 10 runs (308 atoms): 1,417 to 2,510 s each on 16 vCPUs (AMD EPYC).", "r²SCAN relaxation of the stack in our DFT code, 10 runs (308 atoms): 220 to 495 s each on 16 vCPUs (AMD EPYC, Intel Xeon)."]}